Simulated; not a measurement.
{"formula": "C18H18AuN6NaO2S6", "space_group": "P-1", "property": "Mössbauer parameters", "of": {"nucleus": "197Au"}, "method": {"name": "r²SCAN+rVV10", "program": "dft", "known_error": "Those of linear gold(I) were 11 to 38% too small, and those of square-planar gold(III) up to 1.9 mm/s off, most of all where the measured one is near zero."}, "notes": ["Spin–orbit coupling is left out, which can move the gradients at and beside Au. In our tests it moved some heavy elements' by next to nothing, and Bi's in Bi₂Se₃ by over half.", "The line was fitted to shifts from −1.47 to +2.45 mm/s, so one outside that range may be further off.", "The remaining notes are on the crystal's structure and ground state.", "In our tests on compounds of Rh, Ir, Pd, Pt or Au with oxygen or a halogen, the gap in r²SCAN+rVV10 was typically 30 to 50% narrower than HSE06's, which may itself be too wide."], "values": {"sites": {"Au": {"isomer_shift_mm_per_s": null, "quadrupole_splitting_mm_per_s": 2.25, "Vzz_1e21_V_per_m2": 19.9, "asymmetry": 0.65, "Vzz_axis": "at 90° to its shortest bond (to S)"}}}, "structure": {"cell": {"a": 8.453, "b": 8.46, "c": 9.099, "alpha": 104, "beta": 95.68, "gamma": 101.73}, "sites": [["Na", "1a", 0, 0, 0], ["Au", "1b", 0, 0, 0.5], ["C", "2i", 0.0437, 0.5334, 0.7912], ["C", "2i", 0.0563, 0.3714, 0.7274], ["C", "2i", 0.1465, 0.6268, 0.9288], ["C", "2i", 0.1667, 0.2974, 0.8034], ["C", "2i", 0.2615, 0.5539, 0.0012], ["C", "2i", 0.2701, 0.3882, 0.9371], ["C", "2i", 0.2811, 0.2238, 0.3067], ["C", "2i", 0.4382, 0.7553, 0.7415], ["C", "2i", 0.4998, 0.2987, 0.5229], ["O", "2i", 0.2195, 0.1737, 0.17], ["N", "2i", 0.1565, 0.7876, 0.004], ["N", "2i", 0.3547, 0.6601, 0.1293], ["N", "2i", 0.4405, 0.2558, 0.36], ["H", "2i", 0.04, 0.4103, 0.2651], ["H", "2i", 0.2061, 0.2461, 0.3985], ["H", "2i", 0.3541, 0.3327, 0.9932], ["H", "2i", 0.3523, 0.6333, 0.7174], ["H", "2i", 0.3695, 0.8472, 0.7232], ["H", "2i", 0.3999, 0.3132, 0.5881], ["H", "2i", 0.4045, 0.5854, 0.4424], ["H", "2i", 0.447, 0.8001, 0.4497], ["H", "2i", 0.4992, 0.793, 0.8598], ["S", "2i", 0.0629, 0.7387, 0.4507], ["S", "2i", 0.1724, 0.0866, 0.7334], ["S", "2i", 0.2994, 0.8344, 0.151]], "relaxed_in": "r²SCAN+rVV10", "starting_structure": "a measured one from the Crystallography Open Database"}, "ground_state": {"method": "r²SCAN+rVV10", "program": "dft", "energy_above_hull_meV_per_atom": 202, "magnetic_order": "none"}, "notes_on_the_results": {"notes": ["The parameters are for atoms at rest. Velocities are for the γ ray of 77.3 keV. The splitting has the sign of eQVzz, for the ground level's tabulated quadrupole moment Q of +547 mb (Stone, IAEA, INDC(NDS)-0833, 2021).", "At Au the isomer shift comes out as +3.01 mm/s.", "By Löwdin's projections in the DFT code, Au's d orbitals hold 9.33 electrons, and dxy + dx²−y² − (dxz + dyz)/2 − dz² is −0.49, with z along the axis of Vzz. These counts move charge from anions to cations, so they compare only between sites with like neighbours, and to about 0.03 electron. A positive imbalance makes Vzz more positive, but uneven p orbitals, which aren't counted, often outweigh it.", "The isomer shift is against a source in Pt, from the density at the nucleus by a straight line that is fitted to the measured shifts of 12 sites. It misses those by nearly a fifth of their range, so the shift isn't given as a value."]}, "run_times": {"this_property": ["r²SCAN+rVV10 single point with electric field gradients (52 atoms, 75 k-points): 1.7 min on 4 vCPUs (Intel Xeon).", "r²SCAN+rVV10 single point (52 atoms, 75 k-points): 47 s on 16 vCPUs (AMD EPYC).", "Together these used 19 vCPU-minutes."]}}